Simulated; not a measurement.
{"formula": "BaSrO2", "space_group": "R-3m", "property": "point defect", "of": {"defect": "Ba on Sr's site"}, "method": {"name": "DD-RSH-CAM supercell at one k-point, with the atoms held where r²SCAN left them after a search in PBEsol, and corrected for its size", "program": "VASP 6.6.1, with our DFT code for the band gap and the permittivities, and pydefect 0.10.1 for the correction", "known_error": "This sort of defect wasn't checked systematically, but donors' levels deeper than 0.1 eV were 0.4 eV from measured ones on average, and anion vacancies' 0.2 eV."}, "notes": ["Charges from +2 to −2 were calculated, in a supercell of 48 atoms whose images lie 10.0 Å apart. There, at one mean-value k-point, away from Γ, VASP relaxed 16 defect structures with PBEsol, and then, with r²SCAN, the best at each charge that the defect held. A relaxation stops, often at its first step in the second functional, once it is predicted to gain under 4 meV more in the first or 8 meV in the second, and that gain is counted. One that runs out of steps may have up to 50 meV left. The size correction (after Kumagai and Oba) uses a static permittivity of 28 to 29 by axis.", "VASP then ran DD-RSH-CAM on four of the defect's structures and on the perfect cell, with the atoms held. Those are the states that were stable in r²SCAN or might become so, and the hybrid hasn't tested any other charge. The valence-band top is the perfect cell's highest level, moved by r²SCAN's step from its k-point to the true top, and the gap of 5.4 eV is DD-RSH-CAM's by our DFT code. DD-RSH-CAM's share of exact exchange falls from 100% at short range to 27% at long range, which is the inverse of the crystal's electronic permittivity, and is half way between at 0.4 Å.", "An electron that might trap itself beside it wasn't sought. This Ba has no valence electron left to give once the defect's charge is 0, so at +2 the further holes are on the host's atoms. Only the nearest neighbours are listed, so longer bonds may be left out.", "The remaining notes are on the crystal's structure and ground state.", "The gap in r²SCAN is typically 20 to 30% too narrow, by our tests."], "caution": "Some of these results are doubtful; see the notes after them.", "structure": {"cell": {"a": 3.775, "c": 18.621}, "sites": [["Ba", "3a", 0, 0, 0], ["Sr", "3b", 0, 0, 0.5], ["O", "6c", 0, 0, 0.2448]], "relaxed_in": "r²SCAN", "starting_structure": "a calculated one from the Materials Project"}, "values": {"host_band_gap_eV": 5.38, "stable_charges": [2, 1, 0], "transition_levels": [{"charges": "+2/+1", "above_valence_band_eV": 0.56, "below_conduction_band_eV": 4.82}, {"charges": "+1/0", "above_valence_band_eV": 1.22, "below_conduction_band_eV": 4.16}]}, "ground_state": {"method": "r²SCAN", "program": "our DFT code", "energy_above_hull_meV_per_atom": 23, "magnetic_order": "none"}, "notes_on_the_results": {"notes": ["As the Fermi level rises through the gap, the defect's charge goes from +2 to +1, then 0. (+2/+1) lies 0.56 eV above the valence-band top and 4.82 eV below the conduction-band bottom. (+1/0) lies 1.22 eV above the valence-band top and 4.16 eV below the conduction-band bottom. No negative state was found to be stable in the gap.", "Counting from the valence-band top, the study from r²SCAN's energies, in HSE06's gap of 4.0 eV, has (+1/0) at 0.68 eV. That puts (+1/0) 3.33 eV below HSE06's conduction-band bottom.", "At a charge of 0, it has 6 O at 2.72 Å, where Sr had 6 O at 2.62 Å. At a charge of +1, with one unpaired electron and 76% of the atoms' spin on one O, it has 6 O at 2.61 to 2.71 Å, where Sr had 6 O at 2.62 Å. At a charge of +2, it has 6 O at 2.51 to 2.76 Å, where Sr had 6 O at 2.62 Å, and lies 0.5 Å off the site, and 2 O atoms have moved 0.9 to 1.2 Å off their sites, and two O have formed a bond of 1.54 Å.", "At a charge of +2, DD-RSH-CAM leaves a force of 1.0 eV/Å, net of any in the perfect cell, on an atom, so that state might gain up to some tenths of an eV by relaxing.", "In the study in r²SCAN, but for the move of the valence-band top to HSE06's, the last hole at a charge of +2 and +1 is bound hardly more deeply, if at all, than one that traps itself in the perfect crystal, which gains 0.42 eV with its self-interaction avoided. So it may belong or pass to the host, and those charges may not be stable. In our tests on nine oxides of Zn, Cd or main-group metals, DD-RSH-CAM's gap was always wider than the measured one, by 0.7 eV on average. So this gap may be too wide, and levels may lie nearer one edge or both than is given.", "The remaining notes are on the crystal's structure and ground state.", "Learned potentials relaxed some other structures of this formula and put them higher, and DFT didn't calculate them, so one may still be lower."]}, "run_times": {"this_property": ["Our DFT code, r²SCAN DFPT permittivity and Born charges with their ground state (4 atoms, 108 k-points, further k-points of its own for the field's response): 5 s on 4 vCPUs (AMD EPYC 9R45).", "Our DFT code, RPA@r²SCAN dielectric matrix at one q-point with its ground state (4 atoms, 4 k-points, 688 empty bands, 150 eV screening cutoff): 3 s on 4 vCPUs (AMD EPYC).", "Our DFT code, DD-RSH-CAM single point (4 atoms, 64 k-points): 10 s on 16 vCPUs (Intel Xeon).", "Our DFT code, r²SCAN single point (4 atoms, 108 k-points): 3 s on 4 vCPUs (Intel Xeon 6975P-C).", "Our DFT code, HSE06 single point (4 atoms, 64 k-points): 4 s on 16 vCPUs (AMD EPYC).", "Our DFT code, r²SCAN single point with band energies (4 atoms, 256 k-points, bands at 4 k-points): 4 s on 4 vCPUs (AMD EPYC 9R45).", "Our DFT code, r²SCAN DFPT Γ-point phonons, permittivity and Born charges with their ground state (4 atoms, 108 k-points, further k-points of its own for the field's response): 30 s on 4 vCPUs (Intel Xeon Platinum 8259CL).", "pydefect, finite-size charge corrections, 20 runs: 2 to 3 s each on 4 vCPUs, summing to 45 s.", "Its runs, timed or not, include those on the perfect crystal, and the semilocal search for the defect's structures."]}}